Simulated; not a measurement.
{"material": "amorphous Si₀.₈Er₀.₂O₁.₉ on GaN", "family": "amorphous insulators on GaN and silicon carbide", "design": {"channel": "GaN", "host": "Si", "guest": "Er", "share": 0.2, "nitrogen": 0}, "what": "one periodic stack of amorphous Si₀.₈Er₀.₂O₁.₉ and GaN(0001), with two interfaces", "formula": "Er8Ga120H18N120O85Si32", "method": "Quenched from the melt with the learned potential PET-MAD, and partly relaxed in r²SCAN (our DFT code) with the channel's inner planes held. The barriers use this stack's line-up, HSE06 edges for the channel, and dielectric-dependent PBE0 edges for the vibrating glass. The channel is two mirrored halves, whose backs are capped with hydrogen and face each other across a gap.", "check_against_measurements": {"summary": "Barriers for holes were compared with 18 photoemission values from three groups, mostly of simple oxides on GaN. A change of insulator within one group's values was 0.63 eV off, against 1.03 eV for predicting no change, but among the metal oxides alone it was hardly better than predicting no change. Barriers for electrons failed the same check (1.6 eV off, no better than no change), and oxynitrides, the interface's own dipole and the other properties are unchecked.", "properties": {"barrier for holes": {"bar": "missed, with an error in a change of 0.63 eV, where 0.5 was allowed and predicting no change gives 1.03", "least_change_taken_as_resolved": "0.65 eV"}}, "failed": {"barrier for electrons": "an error in a change of 1.63 eV, against a bar of 0.50 and 1.60 for predicting no change"}}, "known_limit": "Against 12 measured cases on GaN and SiC, ten of this method's conduction edges were within about 0.8 eV, as often high as low. MgO's was about 3 eV too low, and that of an oxide of Al and Ti 1.5 eV too high. So a change in the barrier for electrons between insulators was no better than predicting none. Where our DFT code holds a lanthanide's 4f shell in the core, it uses pslibrary's PAW files with an added f projector. That projector was set by agreement with VASP, so a repeat in VASP isn't wholly independent.", "caveats": ["The learned potential treated Er as Y. DFT has Er with its 4f shell in the core, so the edges leave out any 4f levels.", "By our own rule, a cell is partly crystallised if its cations' strongest Bragg peak is over half a perfect crystal's. Glassy ones have 0.15 to 0.4 of it, and some lie between.", "The hybrid's gaps of these glasses can miss those of real films by about 2 eV either way. Silica's is 9.9 eV against a measured 8.9 (Afanas'ev and Stesmans, 2000), and MgO's barriers on GaN are 2.3 eV for holes and 0.1 for electrons, against a measured 1.2 and 2.8 (Supardan and colleagues, 2019)."], "against_photoemission": "This very pair wasn't compared. In the check's SiO₂ on GaN, the barrier for holes is within 0.1 eV of the median of 2 series of measurements (whose values span 1.2 eV). This design may miss by another amount.", "quench_ps": 13.8, "partly_crystallised": false, "strongest_bragg_peak_of_the_cations": 0.166, "barriers_ev": {"electrons": 2.488, "holes": 2.737}, "r2scan_gap_at_one_k_point_ev": 2.317, "largest_force_left_ev_angstrom": 0.101, "structure_from_learned_potential": {"lattice_angstrom": [[9.567, 5.524, 0.0], [-9.567, 5.524, 0.0], [0.0, 0.0, 45.985]], "sites_fractional": [["Ga", 0.995, 0.4926, 0.6111], ["Ga", 0.16, 0.8271, 0.6095], ["Ga", 0.9984, 0.9951, 0.6089], ["Ga", 0.1652, 0.3299, 0.6107], ["Ga", 0.3236, 0.6657, 0.6113], ["Ga", 0.3284, 0.1555, 0.61], ["Ga", 0.4916, 0.4931, 0.6116], ["Ga", 0.6629, 0.824, 0.6082], ["Ga", 0.5018, 0.9926, 0.6094], ["Ga", 0.6573, 0.321, 0.6109], ["Ga", 0.8249, 0.657, 0.6093], ["Ga", 0.8344, 0.1642, 0.61], ["N", 0.1572, 0.6613, 0.5953], ["N", 0.3328, 0.9888, 0.5961], ["N", 0.1652, 0.1622, 0.596], ["N", 0.3291, 0.5014, 0.5969], ["N", 0.4948, 0.8264, 0.596], ["N", 0.4934, 0.3256, 0.5967], ["N", 0.659, 0.6555, 0.5956], ["N", 0.8306, 0.9953, 0.5963], ["N", 0.6647, 0.1593, 0.596], ["N", 0.8249, 0.4885, 0.5974], ["N", 0.9951, 0.8259, 0.5951], ["N", 0.9998, 0.3301, 0.5961], ["Ga", 0.1656, 0.6659, 0.5536], ["Ga", 0.3333, 0.9983, 0.5536], ["Ga", 0.1668, 0.1666, 0.5538], ["Ga", 0.333, 0.5007, 0.5545], ["Ga", 0.4985, 0.8322, 0.5536], ["Ga", 0.4993, 0.3327, 0.5543], ["Ga", 0.6653, 0.6645, 0.5536], ["Ga", 0.8333, 0.9999, 0.5537], ["Ga", 0.6666, 0.1659, 0.5537], ["Ga", 0.8326, 0.4982, 0.5544], ["Ga", 0.9997, 0.8323, 0.5533], ["Ga", 0.0007, 0.3336, 0.554], ["N", 0.0, 0.5, 0.5397], ["N", 0.1667, 0.8333, 0.5397], ["N", 0.0, 0.0, 0.5397], ["N", 0.1667, 0.3333, 0.5397], ["N", 0.3333, 0.6667, 0.5397], ["N", 0.3333, 0.1667, 0.5397], ["N", 0.5, 0.5, 0.5397], ["N", 0.6667, 0.8333, 0.5397], ["N", 0.5, 0.0, 0.5397], ["N", 0.6667, 0.3333, 0.5397], ["N", 0.8333, 0.6667, 0.5397], ["N", 0.8333, 0.1667, 0.5397], ["Ga", 0.0, 0.5, 0.4972], ["Ga", 0.1667, 0.8333, 0.4972], ["Ga", 0.0, 0.0, 0.4972], ["Ga", 0.1667, 0.3333, 0.4972], ["Ga", 0.3333, 0.6667, 0.4972], ["Ga", 0.3333, 0.1667, 0.4972], ["Ga", 0.5, 0.5, 0.4972], ["Ga", 0.6667, 0.8333, 0.4972], ["Ga", 0.5, 0.0, 0.4972], ["Ga", 0.6667, 0.3333, 0.4972], ["Ga", 0.8333, 0.6667, 0.4972], ["Ga", 0.8333, 0.1667, 0.4972], ["N", 0.1667, 0.6667, 0.4833], ["N", 0.3333, 1.0, 0.4833], ["N", 0.1667, 0.1667, 0.4833], ["N", 0.3333, 0.5, 0.4833], ["N", 0.5, 0.8333, 0.4833], ["N", 0.5, 0.3333, 0.4833], ["N", 0.6667, 0.6667, 0.4833], ["N", 0.8333, 1.0, 0.4833], ["N", 0.6667, 0.1667, 0.4833], ["N", 0.8333, 0.5, 0.4833], ["N", 0.0, 0.8333, 0.4833], ["N", 1.0, 0.3333, 0.4833], ["Ga", 0.1667, 0.6667, 0.4407], ["Ga", 0.3333, 1.0, 0.4407], ["Ga", 0.1667, 0.1667, 0.4407], ["Ga", 0.3333, 0.5, 0.4407], ["Ga", 0.5, 0.8333, 0.4407], ["Ga", 0.5, 0.3333, 0.4407], ["Ga", 0.6667, 0.6667, 0.4407], ["Ga", 0.8333, 1.0, 0.4407], ["Ga", 0.6667, 0.1667, 0.4407], ["Ga", 0.8333, 0.5, 0.4407], ["Ga", 0.0, 0.8333, 0.4407], ["Ga", 1.0, 0.3333, 0.4407], ["N", 0.0, 0.5, 0.4268], ["N", 0.1667, 0.8333, 0.4268], ["N", 0.0, 0.0, 0.4268], ["N", 0.1667, 0.3333, 0.4268], ["N", 0.3333, 0.6667, 0.4268], ["N", 0.3333, 0.1667, 0.4268], ["N", 0.5, 0.5, 0.4268], ["N", 0.6667, 0.8333, 0.4268], ["N", 0.5, 0.0, 0.4268], ["N", 0.6667, 0.3333, 0.4268], ["N", 0.8333, 0.6667, 0.4268], ["N", 0.8333, 0.1667, 0.4268], ["Ga", 0.0, 0.5, 0.3842], ["Ga", 0.1667, 0.8333, 0.3842], ["Ga", 0.0, 0.0, 0.3842], ["Ga", 0.1667, 0.3333, 0.3842], ["Ga", 0.3333, 0.6667, 0.3842], ["Ga", 0.3333, 0.1667, 0.3842], ["Ga", 0.5, 0.5, 0.3842], ["Ga", 0.6667, 0.8333, 0.3842], ["Ga", 0.5, 0.0, 0.3842], ["Ga", 0.6667, 0.3333, 0.3842], ["Ga", 0.8333, 0.6667, 0.3842], ["Ga", 0.8333, 0.1667, 0.3842], ["N", 0.1667, 0.6667, 0.3703], ["N", 0.3333, 1.0, 0.3703], ["N", 0.1667, 0.1667, 0.3703], ["N", 0.3333, 0.5, 0.3703], ["N", 0.5, 0.8333, 0.3703], ["N", 0.5, 0.3333, 0.3703], ["N", 0.6667, 0.6667, 0.3703], ["N", 0.8333, 1.0, 0.3703], ["N", 0.6667, 0.1667, 0.3703], ["N", 0.8333, 0.5, 0.3703], ["N", 0.0, 0.8333, 0.3703], ["N", 1.0, 0.3333, 0.3703], ["H", 0.3333, 1.0, 0.3481], ["H", 0.1667, 0.1667, 0.3481], ["H", 0.3333, 0.5, 0.3481], ["H", 0.5, 0.8333, 0.3481], ["H", 0.6667, 0.6667, 0.3481], ["H", 0.6667, 0.1667, 0.3481], ["H", 0.8333, 0.5, 0.3481], ["H", 0.0, 0.8333, 0.3481], ["H", 1.0, 0.3333, 0.3481], ["Ga", 0.0035, 0.5028, 0.0008], ["Ga", 0.1668, 0.8364, 0.9983], ["Ga", 0.0019, 0.0033, 0.0028], ["Ga", 0.1635, 0.3292, 0.9998], ["Ga", 0.3375, 0.6691, 0.9973], ["Ga", 0.3354, 0.1677, 0.0023], ["Ga", 0.5038, 0.4992, 0.0008], ["Ga", 0.6674, 0.8317, 0.9978], ["Ga", 0.5013, 0.0022, 0.0015], ["Ga", 0.6651, 0.3329, 0.0002], ["Ga", 0.835, 0.6694, 0.0038], ["Ga", 0.8302, 0.17, 0.9993], ["N", 0.172, 0.6714, 0.0126], ["N", 0.3297, 0.9963, 0.0149], ["N", 0.1678, 0.1673, 0.0151], ["N", 0.3325, 0.4992, 0.0119], ["N", 0.5028, 0.8333, 0.0128], ["N", 0.5014, 0.3354, 0.0158], ["N", 0.6682, 0.6696, 0.0154], ["N", 0.8324, 0.0016, 0.0125], ["N", 0.6678, 0.1686, 0.0155], ["N", 0.8347, 0.5009, 0.0135], ["N", 0.0023, 0.8363, 0.015], ["N", 0.9993, 0.3345, 0.0139], ["Ga", 0.1685, 0.6684, 0.0556], ["Ga", 0.3325, 0.999, 0.0566], ["Ga", 0.1675, 0.1673, 0.0571], ["Ga", 0.3333, 0.5001, 0.0554], ["Ga", 0.5005, 0.8331, 0.0556], ["Ga", 0.5007, 0.3339, 0.0571], ["Ga", 0.6663, 0.6674, 0.057], ["Ga", 0.832, 0.9999, 0.0558], ["Ga", 0.6669, 0.167, 0.0568], ["Ga", 0.8329, 0.499, 0.0565], ["Ga", 0.0015, 0.8341, 0.0571], ["Ga", 0.9996, 0.333, 0.0562], ["N", 0.0, 0.5, 0.0704], ["N", 0.1667, 0.8333, 0.0704], ["N", 0.0, 0.0, 0.0704], ["N", 0.1667, 0.3333, 0.0704], ["N", 0.3333, 0.6667, 0.0704], ["N", 0.3333, 0.1667, 0.0704], ["N", 0.5, 0.5, 0.0704], ["N", 0.6667, 0.8333, 0.0704], ["N", 0.5, 0.0, 0.0704], ["N", 0.6667, 0.3333, 0.0704], ["N", 0.8333, 0.6667, 0.0704], ["N", 0.8333, 0.1667, 0.0704], ["Ga", 0.0, 0.5, 0.113], ["Ga", 0.1667, 0.8333, 0.113], ["Ga", 0.0, 0.0, 0.113], ["Ga", 0.1667, 0.3333, 0.113], ["Ga", 0.3333, 0.6667, 0.113], ["Ga", 0.3333, 0.1667, 0.113], ["Ga", 0.5, 0.5, 0.113], ["Ga", 0.6667, 0.8333, 0.113], ["Ga", 0.5, 0.0, 0.113], ["Ga", 0.6667, 0.3333, 0.113], ["Ga", 0.8333, 0.6667, 0.113], ["Ga", 0.8333, 0.1667, 0.113], ["N", 0.1667, 0.6667, 0.1269], ["N", 0.3333, 1.0, 0.1269], ["N", 0.1667, 0.1667, 0.1269], ["N", 0.3333, 0.5, 0.1269], ["N", 0.5, 0.8333, 0.1269], ["N", 0.5, 0.3333, 0.1269], ["N", 0.6667, 0.6667, 0.1269], ["N", 0.8333, 1.0, 0.1269], ["N", 0.6667, 0.1667, 0.1269], ["N", 0.8333, 0.5, 0.1269], ["N", 0.0, 0.8333, 0.1269], ["N", 1.0, 0.3333, 0.1269], ["Ga", 0.1667, 0.6667, 0.1694], ["Ga", 0.3333, 1.0, 0.1694], ["Ga", 0.1667, 0.1667, 0.1694], ["Ga", 0.3333, 0.5, 0.1694], ["Ga", 0.5, 0.8333, 0.1694], ["Ga", 0.5, 0.3333, 0.1694], ["Ga", 0.6667, 0.6667, 0.1694], ["Ga", 0.8333, 1.0, 0.1694], ["Ga", 0.6667, 0.1667, 0.1694], ["Ga", 0.8333, 0.5, 0.1694], ["Ga", 0.0, 0.8333, 0.1694], ["Ga", 1.0, 0.3333, 0.1694], ["N", 0.0, 0.5, 0.1834], ["N", 0.1667, 0.8333, 0.1834], ["N", 0.0, 0.0, 0.1834], ["N", 0.1667, 0.3333, 0.1834], ["N", 0.3333, 0.6667, 0.1834], ["N", 0.3333, 0.1667, 0.1834], ["N", 0.5, 0.5, 0.1834], ["N", 0.6667, 0.8333, 0.1834], ["N", 0.5, 0.0, 0.1834], ["N", 0.6667, 0.3333, 0.1834], ["N", 0.8333, 0.6667, 0.1834], ["N", 0.8333, 0.1667, 0.1834], ["Ga", 0.0, 0.5, 0.2259], ["Ga", 0.1667, 0.8333, 0.2259], ["Ga", 0.0, 0.0, 0.2259], ["Ga", 0.1667, 0.3333, 0.2259], ["Ga", 0.3333, 0.6667, 0.2259], ["Ga", 0.3333, 0.1667, 0.2259], ["Ga", 0.5, 0.5, 0.2259], ["Ga", 0.6667, 0.8333, 0.2259], ["Ga", 0.5, 0.0, 0.2259], ["Ga", 0.6667, 0.3333, 0.2259], ["Ga", 0.8333, 0.6667, 0.2259], ["Ga", 0.8333, 0.1667, 0.2259], ["N", 0.1667, 0.6667, 0.2398], ["N", 0.3333, 1.0, 0.2398], ["N", 0.1667, 0.1667, 0.2398], ["N", 0.3333, 0.5, 0.2398], ["N", 0.5, 0.8333, 0.2398], ["N", 0.5, 0.3333, 0.2398], ["N", 0.6667, 0.6667, 0.2398], ["N", 0.8333, 1.0, 0.2398], ["N", 0.6667, 0.1667, 0.2398], ["N", 0.8333, 0.5, 0.2398], ["N", 0.0, 0.8333, 0.2398], ["N", 1.0, 0.3333, 0.2398], ["H", 0.3333, 1.0, 0.262], ["H", 0.1667, 0.1667, 0.262], ["H", 0.3333, 0.5, 0.262], ["H", 0.5, 0.8333, 0.262], ["H", 0.6667, 0.6667, 0.262], ["H", 0.6667, 0.1667, 0.262], ["H", 0.8333, 0.5, 0.262], ["H", 0.0, 0.8333, 0.262], ["H", 1.0, 0.3333, 0.262], ["O", 0.0985, 0.4759, 0.8088], ["Si", 0.3193, 0.3749, 0.6691], ["O", 0.581, 0.2985, 0.7531], ["O", 0.7038, 0.6285, 0.9156], ["O", 0.5576, 0.5207, 0.9628], ["Si", 0.0159, 0.5072, 0.9281], ["O", 0.9881, 0.6103, 0.9066], ["Si", 0.8368, 0.184, 0.9268], ["O", 0.0732, 0.0927, 0.7264], ["O", 0.3573, 0.175, 0.9634], ["Si", 0.1471, 0.2191, 0.7506], ["O", 0.9497, 0.8452, 0.9129], ["O", 0.3569, 0.6755, 0.9573], ["O", 0.513, 0.7912, 0.6958], ["Si", 0.5174, 0.7168, 0.8123], ["Si", 0.0611, 0.9461, 0.7173], ["Si", 0.8143, 0.7419, 0.8918], ["O", 0.1138, 0.2748, 0.9621], ["O", 0.1351, 0.2125, 0.8661], ["Si", 0.5472, 0.6854, 0.8737], ["O", 0.575, 0.147, 0.7988], ["O", 0.2107, 0.7533, 0.8083], ["O", 0.8254, 0.3335, 0.7607], ["Si", 0.3715, 0.7089, 0.9238], ["O", 0.3088, 0.0043, 0.8288], ["O", 0.1811, 0.3225, 0.6498], ["Er", 0.6316, 0.1193, 0.7539], ["Si", 0.5028, 0.7692, 0.7305], ["Si", 0.4925, 0.1694, 0.9523], ["O", 0.6316, 0.7992, 0.6467], ["Si", 0.14, 0.659, 0.6638], ["O", 0.4492, 0.6512, 0.9025], ["O", 0.3173, 0.459, 0.6981], ["O", 0.362, 0.6397, 0.7979], ["Er", 0.2349, 0.8185, 0.7336], ["O", 0.0176, 0.5156, 0.6505], ["O", 0.8448, 0.4521, 0.8276], ["O", 0.7122, 0.1868, 0.6966], ["O", 0.5618, 0.9979, 0.6553], ["O", 0.4601, 0.4593, 0.6503], ["O", 0.4569, 0.1039, 0.6926], ["O", 0.2056, 0.9781, 0.7009], ["O", 0.2909, 0.7103, 0.6486], ["O", 0.8479, 0.1961, 0.6487], ["O", 0.3944, 0.2887, 0.8777], ["O", 0.5969, 0.6328, 0.8068], ["Si", 0.22, 0.9005, 0.8018], ["Si", 0.0705, 0.1496, 0.9399], ["Er", 0.6785, 0.2214, 0.8371], ["O", 0.6975, 0.1044, 0.9052], ["O", 0.3011, 0.0748, 0.6461], ["O", 0.3206, 0.3246, 0.7474], ["Si", 0.9996, 0.9722, 0.7949], ["O", 0.0012, 0.9649, 0.6478], ["Er", 0.7832, 0.6779, 0.7349], ["O", 0.7882, 0.0675, 0.7628], ["O", 0.6379, 0.3076, 0.9612], ["O", 0.494, 0.7423, 0.8467], ["O", 0.8277, 0.6775, 0.6489], ["O", 0.4612, 0.8813, 0.743], ["O", 0.8016, 0.1678, 0.9604], ["O", 0.4907, 0.0274, 0.9632], ["Si", 0.1199, 0.655, 0.8844], ["Si", 0.4518, 0.3803, 0.8485], ["O", 0.12, 0.8311, 0.9585], ["O", 0.1961, 0.1715, 0.9194], ["Si", 0.3205, 0.1064, 0.6798], ["O", 0.9373, 0.1197, 0.92], ["O", 0.0998, 0.7872, 0.653], ["O", 0.7101, 0.8001, 0.8801], ["O", 0.4807, 0.0347, 0.8696], ["Er", 0.4283, 0.2271, 0.7885], ["O", 0.0853, 0.316, 0.7583], ["Si", 0.2316, 0.1771, 0.8854], ["O", 0.9124, 0.2737, 0.8395], ["Si", 0.31, 0.9693, 0.8631], ["O", 0.8579, 0.6883, 0.8639], ["O", 0.1342, 0.1216, 0.7806], ["O", 0.9335, 0.8353, 0.6956], ["Si", 0.7471, 0.4219, 0.754], ["O", 0.6571, 0.805, 0.7435], ["O", 0.9508, 0.0309, 0.8207], ["Er", 0.0104, 0.4339, 0.73], ["O", 0.043, 0.8388, 0.7427], ["O", 0.0599, 0.8707, 0.8042], ["O", 0.3965, 0.6108, 0.7409], ["O", 0.8594, 0.8732, 0.7751], ["O", 0.9761, 0.2693, 0.7015], ["Si", 0.9793, 0.4393, 0.8341], ["O", 0.6698, 0.798, 0.958], ["Si", 0.5926, 0.1493, 0.672], ["Si", 0.7326, 0.9115, 0.7715], ["O", 0.831, 0.5101, 0.7251], ["O", 0.5686, 0.5279, 0.7251], ["O", 0.0219, 0.5259, 0.9615], ["O", 0.614, 0.2648, 0.649], ["O", 0.4847, 0.1427, 0.9172], ["O", 0.7689, 0.9965, 0.6868], ["O", 0.1427, 0.6579, 0.6992], ["O", 0.1982, 0.6118, 0.9117], ["Si", 0.4067, 0.4765, 0.7275], ["O", 0.3393, 0.3312, 0.8219], ["O", 0.4363, 0.8709, 0.914], ["O", 0.0147, 0.9978, 0.9598], ["O", 0.9274, 0.3503, 0.9163], ["O", 0.1601, 0.6235, 0.7595], ["O", 0.2247, 0.0275, 0.8799], ["Si", 0.6773, 0.6604, 0.9486], ["O", 0.618, 0.8706, 0.7975], ["O", 0.574, 0.3566, 0.8331], ["O", 0.0759, 0.5383, 0.8603], ["O", 0.845, 0.7109, 0.9623], ["O", 0.5352, 0.5406, 0.861], ["O", 0.3014, 0.9869, 0.7732], ["Er", 0.0963, 0.2485, 0.8237], ["Si", 0.961, 0.8151, 0.6605], ["Si", 0.5282, 0.0338, 0.9048], ["O", 0.7639, 0.5477, 0.7755], ["Si", 0.9907, 0.843, 0.9467], ["O", 0.3203, 0.246, 0.687], ["Si", 0.8459, 0.1681, 0.6828], ["Si", 0.2108, 0.6219, 0.7922], ["O", 0.226, 0.8044, 0.8716], ["Si", 0.62, 0.8924, 0.671], ["Er", 0.7531, 0.5902, 0.8233]]}, "structure_after_r2scan": {"lattice_angstrom": [[9.567, 5.524, 0.0], [-9.567, 5.524, 0.0], [0.0, 0.0, 45.985]], "sites_fractional": [["Ga", 0.9985, 0.4969, 0.6114], ["Ga", 0.1623, 0.8302, 0.609], ["Ga", 0.0014, 0.9996, 0.6087], ["Ga", 0.1689, 0.3345, 0.611], ["Ga", 0.3268, 0.6695, 0.6111], ["Ga", 0.3318, 0.1592, 0.61], ["Ga", 0.4948, 0.4966, 0.6113], ["Ga", 0.6661, 0.8289, 0.6082], ["Ga", 0.503, 0.9968, 0.609], ["Ga", 0.6615, 0.3265, 0.6109], ["Ga", 0.8288, 0.6624, 0.6098], ["Ga", 0.8375, 0.1684, 0.61], ["N", 0.1603, 0.6646, 0.5953], ["N", 0.3339, 0.9923, 0.5959], ["N", 0.1689, 0.1667, 0.5963], ["N", 0.3324, 0.5052, 0.5968], ["N", 0.4977, 0.8305, 0.5962], ["N", 0.4967, 0.329, 0.5967], ["N", 0.6624, 0.6601, 0.596], ["N", 0.834, 0.9997, 0.5962], ["N", 0.6671, 0.1631, 0.5962], ["N", 0.829, 0.4939, 0.5976], ["N", 0.9978, 0.8299, 0.595], ["N", 0.0031, 0.3345, 0.5963], ["Ga", 0.1658, 0.6662, 0.5536], ["Ga", 0.3333, 0.9987, 0.5534], ["Ga", 0.1673, 0.1674, 0.5539], ["Ga", 0.3333, 0.5011, 0.5544], ["Ga", 0.4988, 0.8326, 0.5536], ["Ga", 0.4997, 0.3332, 0.5542], ["Ga", 0.6658, 0.665, 0.5537], ["Ga", 0.8337, 0.0005, 0.5537], ["Ga", 0.667, 0.1665, 0.5537], ["Ga", 0.8332, 0.4991, 0.5545], ["Ga", 0.9998, 0.8327, 0.5532], ["Ga", 0.0013, 0.3343, 0.5541], ["N", 0.0, 0.5, 0.5397], ["N", 0.1667, 0.8333, 0.5397], ["N", 0.0, 0.0, 0.5397], ["N", 0.1667, 0.3333, 0.5397], ["N", 0.3333, 0.6667, 0.5397], ["N", 0.3333, 0.1667, 0.5397], ["N", 0.5, 0.5, 0.5397], ["N", 0.6667, 0.8333, 0.5397], ["N", 0.5, 0.0, 0.5397], ["N", 0.6667, 0.3333, 0.5397], ["N", 0.8333, 0.6667, 0.5397], ["N", 0.8333, 0.1667, 0.5397], ["Ga", 0.0, 0.5, 0.4972], ["Ga", 0.1667, 0.8333, 0.4972], ["Ga", 0.0, 0.0, 0.4972], ["Ga", 0.1667, 0.3333, 0.4972], ["Ga", 0.3333, 0.6667, 0.4972], ["Ga", 0.3333, 0.1667, 0.4972], ["Ga", 0.5, 0.5, 0.4972], ["Ga", 0.6667, 0.8333, 0.4972], ["Ga", 0.5, 0.0, 0.4972], ["Ga", 0.6667, 0.3333, 0.4972], ["Ga", 0.8333, 0.6667, 0.4972], ["Ga", 0.8333, 0.1667, 0.4972], ["N", 0.1667, 0.6667, 0.4833], ["N", 0.3333, 1.0, 0.4833], ["N", 0.1667, 0.1667, 0.4833], ["N", 0.3333, 0.5, 0.4833], ["N", 0.5, 0.8333, 0.4833], ["N", 0.5, 0.3333, 0.4833], ["N", 0.6667, 0.6667, 0.4833], ["N", 0.8333, 1.0, 0.4833], ["N", 0.6667, 0.1667, 0.4833], ["N", 0.8333, 0.5, 0.4833], ["N", 0.0, 0.8333, 0.4833], ["N", 1.0, 0.3333, 0.4833], ["Ga", 0.1667, 0.6667, 0.4407], ["Ga", 0.3333, 1.0, 0.4407], ["Ga", 0.1667, 0.1667, 0.4407], ["Ga", 0.3333, 0.5, 0.4407], ["Ga", 0.5, 0.8333, 0.4407], ["Ga", 0.5, 0.3333, 0.4407], ["Ga", 0.6667, 0.6667, 0.4407], ["Ga", 0.8333, 1.0, 0.4407], ["Ga", 0.6667, 0.1667, 0.4407], ["Ga", 0.8333, 0.5, 0.4407], ["Ga", 0.0, 0.8333, 0.4407], ["Ga", 1.0, 0.3333, 0.4407], ["N", 0.0, 0.5, 0.4268], ["N", 0.1667, 0.8333, 0.4268], ["N", 0.0, 0.0, 0.4268], ["N", 0.1667, 0.3333, 0.4268], ["N", 0.3333, 0.6667, 0.4268], ["N", 0.3333, 0.1667, 0.4268], ["N", 0.5, 0.5, 0.4268], ["N", 0.6667, 0.8333, 0.4268], ["N", 0.5, 0.0, 0.4268], ["N", 0.6667, 0.3333, 0.4268], ["N", 0.8333, 0.6667, 0.4268], ["N", 0.8333, 0.1667, 0.4268], ["Ga", 0.0, 0.5, 0.3842], ["Ga", 0.1667, 0.8333, 0.3842], ["Ga", 0.0, 0.0, 0.3842], ["Ga", 0.1667, 0.3333, 0.3842], ["Ga", 0.3333, 0.6667, 0.3842], ["Ga", 0.3333, 0.1667, 0.3842], ["Ga", 0.5, 0.5, 0.3842], ["Ga", 0.6667, 0.8333, 0.3842], ["Ga", 0.5, 0.0, 0.3842], ["Ga", 0.6667, 0.3333, 0.3842], ["Ga", 0.8333, 0.6667, 0.3842], ["Ga", 0.8333, 0.1667, 0.3842], ["N", 0.1667, 0.6667, 0.3703], ["N", 0.3333, 1.0, 0.3703], ["N", 0.1667, 0.1667, 0.3703], ["N", 0.3333, 0.5, 0.3703], ["N", 0.5, 0.8333, 0.3703], ["N", 0.5, 0.3333, 0.3703], ["N", 0.6667, 0.6667, 0.3703], ["N", 0.8333, 1.0, 0.3703], ["N", 0.6667, 0.1667, 0.3703], ["N", 0.8333, 0.5, 0.3703], ["N", 0.0, 0.8333, 0.3703], ["N", 1.0, 0.3333, 0.3703], ["H", 0.3333, 1.0, 0.3481], ["H", 0.1667, 0.1667, 0.3481], ["H", 0.3333, 0.5, 0.3481], ["H", 0.5, 0.8333, 0.3481], ["H", 0.6667, 0.6667, 0.3481], ["H", 0.6667, 0.1667, 0.3481], ["H", 0.8333, 0.5, 0.3481], ["H", 0.0, 0.8333, 0.3481], ["H", 1.0, 0.3333, 0.3481], ["Ga", 0.0041, 0.5041, 0.0004], ["Ga", 0.1671, 0.8377, 0.9982], ["Ga", 0.0024, 0.0048, 0.0027], ["Ga", 0.1642, 0.331, 0.9998], ["Ga", 0.3378, 0.6704, 0.9968], ["Ga", 0.3357, 0.1689, 0.0023], ["Ga", 0.5047, 0.5008, 0.0004], ["Ga", 0.6676, 0.8331, 0.9978], ["Ga", 0.5012, 0.0031, 0.0014], ["Ga", 0.665, 0.3334, 0.9999], ["Ga", 0.8353, 0.6708, 0.0036], ["Ga", 0.8307, 0.1715, 0.9993], ["N", 0.1725, 0.6729, 0.0124], ["N", 0.33, 0.9975, 0.0149], ["N", 0.1682, 0.1686, 0.015], ["N", 0.3336, 0.501, 0.0116], ["N", 0.5028, 0.8341, 0.0125], ["N", 0.5019, 0.3368, 0.0156], ["N", 0.669, 0.6712, 0.0152], ["N", 0.8329, 0.0028, 0.0124], ["N", 0.668, 0.1696, 0.0154], ["N", 0.8351, 0.5021, 0.0131], ["N", 0.0027, 0.8378, 0.0148], ["N", 0.0001, 0.3361, 0.0137], ["Ga", 0.1686, 0.6686, 0.0555], ["Ga", 0.3325, 0.999, 0.0566], ["Ga", 0.1675, 0.1675, 0.0571], ["Ga", 0.3334, 0.5004, 0.0553], ["Ga", 0.5004, 0.8331, 0.0556], ["Ga", 0.5007, 0.3341, 0.057], ["Ga", 0.6664, 0.6675, 0.0569], ["Ga", 0.832, 0.0001, 0.0558], ["Ga", 0.6669, 0.1671, 0.0568], ["Ga", 0.833, 0.4991, 0.0563], ["Ga", 0.0015, 0.8343, 0.0571], ["Ga", 0.9996, 0.3333, 0.0562], ["N", 0.0, 0.5, 0.0704], ["N", 0.1667, 0.8333, 0.0704], ["N", 0.0, 0.0, 0.0704], ["N", 0.1667, 0.3333, 0.0704], ["N", 0.3333, 0.6667, 0.0704], ["N", 0.3333, 0.1667, 0.0704], ["N", 0.5, 0.5, 0.0704], ["N", 0.6667, 0.8333, 0.0704], ["N", 0.5, 0.0, 0.0704], ["N", 0.6667, 0.3333, 0.0704], ["N", 0.8333, 0.6667, 0.0704], ["N", 0.8333, 0.1667, 0.0704], ["Ga", 0.0, 0.5, 0.113], ["Ga", 0.1667, 0.8333, 0.113], ["Ga", 0.0, 0.0, 0.113], ["Ga", 0.1667, 0.3333, 0.113], ["Ga", 0.3333, 0.6667, 0.113], ["Ga", 0.3333, 0.1667, 0.113], ["Ga", 0.5, 0.5, 0.113], ["Ga", 0.6667, 0.8333, 0.113], ["Ga", 0.5, 0.0, 0.113], ["Ga", 0.6667, 0.3333, 0.113], ["Ga", 0.8333, 0.6667, 0.113], ["Ga", 0.8333, 0.1667, 0.113], ["N", 0.1667, 0.6667, 0.1269], ["N", 0.3333, 1.0, 0.1269], ["N", 0.1667, 0.1667, 0.1269], ["N", 0.3333, 0.5, 0.1269], ["N", 0.5, 0.8333, 0.1269], ["N", 0.5, 0.3333, 0.1269], ["N", 0.6667, 0.6667, 0.1269], ["N", 0.8333, 1.0, 0.1269], ["N", 0.6667, 0.1667, 0.1269], ["N", 0.8333, 0.5, 0.1269], ["N", 0.0, 0.8333, 0.1269], ["N", 1.0, 0.3333, 0.1269], ["Ga", 0.1667, 0.6667, 0.1694], ["Ga", 0.3333, 1.0, 0.1694], ["Ga", 0.1667, 0.1667, 0.1694], ["Ga", 0.3333, 0.5, 0.1694], ["Ga", 0.5, 0.8333, 0.1694], ["Ga", 0.5, 0.3333, 0.1694], ["Ga", 0.6667, 0.6667, 0.1694], ["Ga", 0.8333, 1.0, 0.1694], ["Ga", 0.6667, 0.1667, 0.1694], ["Ga", 0.8333, 0.5, 0.1694], ["Ga", 0.0, 0.8333, 0.1694], ["Ga", 1.0, 0.3333, 0.1694], ["N", 0.0, 0.5, 0.1834], ["N", 0.1667, 0.8333, 0.1834], ["N", 0.0, 0.0, 0.1834], ["N", 0.1667, 0.3333, 0.1834], ["N", 0.3333, 0.6667, 0.1834], ["N", 0.3333, 0.1667, 0.1834], ["N", 0.5, 0.5, 0.1834], ["N", 0.6667, 0.8333, 0.1834], ["N", 0.5, 0.0, 0.1834], ["N", 0.6667, 0.3333, 0.1834], ["N", 0.8333, 0.6667, 0.1834], ["N", 0.8333, 0.1667, 0.1834], ["Ga", 0.0, 0.5, 0.2259], ["Ga", 0.1667, 0.8333, 0.2259], ["Ga", 0.0, 0.0, 0.2259], ["Ga", 0.1667, 0.3333, 0.2259], ["Ga", 0.3333, 0.6667, 0.2259], ["Ga", 0.3333, 0.1667, 0.2259], ["Ga", 0.5, 0.5, 0.2259], ["Ga", 0.6667, 0.8333, 0.2259], ["Ga", 0.5, 0.0, 0.2259], ["Ga", 0.6667, 0.3333, 0.2259], ["Ga", 0.8333, 0.6667, 0.2259], ["Ga", 0.8333, 0.1667, 0.2259], ["N", 0.1667, 0.6667, 0.2398], ["N", 0.3333, 1.0, 0.2398], ["N", 0.1667, 0.1667, 0.2398], ["N", 0.3333, 0.5, 0.2398], ["N", 0.5, 0.8333, 0.2398], ["N", 0.5, 0.3333, 0.2398], ["N", 0.6667, 0.6667, 0.2398], ["N", 0.8333, 1.0, 0.2398], ["N", 0.6667, 0.1667, 0.2398], ["N", 0.8333, 0.5, 0.2398], ["N", 0.0, 0.8333, 0.2398], ["N", 1.0, 0.3333, 0.2398], ["H", 0.3333, 1.0, 0.262], ["H", 0.1667, 0.1667, 0.262], ["H", 0.3333, 0.5, 0.262], ["H", 0.5, 0.8333, 0.262], ["H", 0.6667, 0.6667, 0.262], ["H", 0.6667, 0.1667, 0.262], ["H", 0.8333, 0.5, 0.262], ["H", 0.0, 0.8333, 0.262], ["H", 1.0, 0.3333, 0.262], ["O", 0.0977, 0.489, 0.8074], ["Si", 0.3291, 0.3878, 0.6693], ["O", 0.5938, 0.3211, 0.7534], ["O", 0.7056, 0.6335, 0.9152], ["O", 0.561, 0.5234, 0.9626], ["Si", 0.0199, 0.5126, 0.9276], ["O", 0.9904, 0.616, 0.9065], ["Si", 0.8404, 0.1897, 0.9268], ["O", 0.0888, 0.1101, 0.7262], ["O", 0.3553, 0.173, 0.9633], ["Si", 0.1587, 0.2398, 0.7499], ["O", 0.9513, 0.8493, 0.9126], ["O", 0.3558, 0.675, 0.9565], ["O", 0.5244, 0.8058, 0.6955], ["Si", 0.5189, 0.7209, 0.8114], ["Si", 0.0756, 0.9627, 0.7174], ["Si", 0.8158, 0.7466, 0.8914], ["O", 0.1196, 0.2798, 0.9617], ["O", 0.1383, 0.2242, 0.8664], ["Si", 0.5494, 0.6885, 0.8731], ["O", 0.584, 0.1623, 0.7967], ["O", 0.2133, 0.7682, 0.8057], ["O", 0.8366, 0.3527, 0.7586], ["Si", 0.3733, 0.7106, 0.9231], ["O", 0.3208, 0.0148, 0.8284], ["O", 0.1911, 0.3374, 0.6502], ["Er", 0.6424, 0.1421, 0.7521], ["Si", 0.513, 0.7884, 0.7302], ["Si", 0.4912, 0.1684, 0.9521], ["O", 0.6498, 0.8206, 0.6471], ["Si", 0.1483, 0.6701, 0.6639], ["O", 0.4493, 0.6515, 0.9016], ["O", 0.3338, 0.4754, 0.6982], ["O", 0.3628, 0.6493, 0.7976], ["Er", 0.2429, 0.8305, 0.7335], ["O", 0.0243, 0.5267, 0.6508], ["O", 0.8412, 0.4577, 0.8265], ["O", 0.7276, 0.2046, 0.6971], ["O", 0.5726, 0.0132, 0.6568], ["O", 0.4693, 0.4691, 0.6502], ["O", 0.4748, 0.1279, 0.6941], ["O", 0.2198, 0.9913, 0.7011], ["O", 0.2978, 0.7183, 0.6484], ["O", 0.8573, 0.2038, 0.6486], ["O", 0.3966, 0.2946, 0.8772], ["O", 0.5949, 0.6337, 0.8055], ["Si", 0.2294, 0.9197, 0.8008], ["Si", 0.0737, 0.1538, 0.9396], ["Er", 0.6817, 0.2302, 0.8351], ["O", 0.7001, 0.1094, 0.9058], ["O", 0.3251, 0.0899, 0.6467], ["O", 0.3339, 0.3439, 0.7479], ["Si", 0.0074, 0.992, 0.7945], ["O", 0.0147, 0.9772, 0.6477], ["Er", 0.7964, 0.7004, 0.7362], ["O", 0.7894, 0.0849, 0.7643], ["O", 0.6362, 0.3068, 0.961], ["O", 0.4959, 0.744, 0.846], ["O", 0.8372, 0.691, 0.6492], ["O", 0.4697, 0.901, 0.7419], ["O", 0.8066, 0.1745, 0.9604], ["O", 0.4908, 0.0272, 0.963], ["Si", 0.1208, 0.6617, 0.8838], ["Si", 0.4527, 0.3844, 0.8478], ["O", 0.1206, 0.8344, 0.9583], ["O", 0.198, 0.1741, 0.919], ["Si", 0.3356, 0.1216, 0.6803], ["O", 0.9407, 0.1252, 0.9199], ["O", 0.1087, 0.7981, 0.6531], ["O", 0.7115, 0.8047, 0.8798], ["O", 0.4843, 0.0404, 0.8695], ["Er", 0.4382, 0.2429, 0.7873], ["O", 0.0982, 0.3394, 0.7554], ["Si", 0.2333, 0.1834, 0.8849], ["O", 0.9137, 0.2836, 0.838], ["Si", 0.3143, 0.9768, 0.8627], ["O", 0.8585, 0.6932, 0.8632], ["O", 0.1378, 0.1431, 0.7803], ["O", 0.9468, 0.8508, 0.696], ["Si", 0.7602, 0.4446, 0.7537], ["O", 0.6675, 0.826, 0.7432], ["O", 0.9564, 0.0474, 0.8206], ["Er", 0.0199, 0.4517, 0.7287], ["O", 0.0563, 0.8554, 0.7429], ["O", 0.0722, 0.8954, 0.8039], ["O", 0.4071, 0.6303, 0.7408], ["O", 0.8681, 0.8932, 0.7745], ["O", 0.9917, 0.2897, 0.7006], ["Si", 0.9785, 0.4489, 0.8326], ["O", 0.6691, 0.8, 0.9578], ["Si", 0.6068, 0.1669, 0.6726], ["Si", 0.7381, 0.9283, 0.7718], ["O", 0.8423, 0.5364, 0.7251], ["O", 0.5838, 0.5509, 0.7266], ["O", 0.0252, 0.5296, 0.961], ["O", 0.6329, 0.2833, 0.6497], ["O", 0.483, 0.1423, 0.9171], ["O", 0.7815, 0.0128, 0.6882], ["O", 0.1526, 0.6723, 0.6993], ["O", 0.1996, 0.6154, 0.9107], ["Si", 0.4212, 0.497, 0.7281], ["O", 0.3392, 0.3366, 0.8216], ["O", 0.4401, 0.8731, 0.9133], ["O", 0.016, 0.0017, 0.9594], ["O", 0.9304, 0.3555, 0.9158], ["O", 0.1673, 0.6367, 0.758], ["O", 0.225, 0.0342, 0.8783], ["Si", 0.6791, 0.6639, 0.9484], ["O", 0.6221, 0.8762, 0.7976], ["O", 0.5738, 0.3606, 0.8318], ["O", 0.0738, 0.5479, 0.8589], ["O", 0.8465, 0.7156, 0.9621], ["O", 0.5418, 0.5455, 0.8602], ["O", 0.3112, 0.0096, 0.7725], ["Er", 0.0998, 0.2601, 0.8245], ["Si", 0.9714, 0.8273, 0.6608], ["Si", 0.5309, 0.0371, 0.9045], ["O", 0.78, 0.5695, 0.776], ["Si", 0.992, 0.847, 0.9463], ["O", 0.3245, 0.2558, 0.687], ["Si", 0.8598, 0.1839, 0.6829], ["Si", 0.2135, 0.634, 0.7911], ["O", 0.2282, 0.8116, 0.8713], ["Si", 0.6339, 0.9104, 0.6715], ["Er", 0.7493, 0.5932, 0.8234]]}, "definitions": "The barrier for holes is the channel's valence edge less the insulator's, and that for electrons is the insulator's conduction edge less the channel's. By our own rule, the glass's valence edge passes over one filled level for every 20 anions, which in oxides usually puts it 0.2 to 0.7 eV under the highest, and with nitrogen can put it further. Its conduction edge passes over up to as many empty levels that are spread over fewer than ten atoms.", "run_times": ["r²SCAN and HSE06 on the channel's crystal in our DFT code (4 atoms): 11 s on 16 vCPUs (Intel Xeon).", "melt, quench and vibrations of the glass with PET-MAD, 6 runs (116 atoms): 2,197 to 2,399 s each on 4 vCPUs (AMD EPYC).", "r²SCAN relaxation of the glass in our DFT code, 6 runs (116 atoms): 163 to 704 s each on 16 vCPUs (AMD EPYC, Intel Xeon).", "levels of the glass in our DFT code, once with HSE06 and twice with dielectric-dependent PBE0, 6 runs (116 atoms): 194 to 747 s each on 16 vCPUs (AMD EPYC, Intel Xeon).", "melt and quench of the insulator on the channel with PET-MAD, 10 runs (293 atoms): 1,230 to 1,949 s each on 16 vCPUs (AMD EPYC).", "r²SCAN relaxation of the stack in our DFT code, 10 runs (383 atoms): 354 to 1,063 s each on 16 vCPUs (AMD EPYC, Intel Xeon)."]}